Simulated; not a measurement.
{"formula": "La3Au3Si2", "space_group": "Cmcm", "property": "relaxed structure and formation energy", "method": {"name": "r²SCAN", "program": "our DFT code", "known_error": "On alloys and other crystals with few anions or none in our tests, it missed measured formation enthalpies by 0.05 eV per atom and volumes by 1.5% on average. Its competing phases and elements may have used any of our builds. Put on one zero, their energies agreed within 0.13 meV per atom in nine of ten, but about one magnetic run in fifty ended in another state."}, "notes": ["A learned potential took the relaxation's first steps, and DFT finished it. No distortion of lower symmetry was looked for, except any that an order of spins or orbitals brings, so the crystal may be unstable against one.", "The values with spin–orbit coupling rest on a further run, with no atom moved. All the others leave it out. In our tests on six compounds, our DFT code and VASP differed by 0.01 eV per atom on average in the coupling's effect on the formation energy.", "The hull is built from a list of measured and predicted phases of these elements, in the same method. Most of those were relaxed by a learned potential and then loosely by DFT, which in a few left the potential's cell as it was.", "In our tests the cohesive energies of 22 transition metals missed by 0.4 eV per atom on average, and a compound carries its elements' errors in proportion.", "The states at the Fermi level are averaged over about 0.1 eV.", "A label such as La1 counts that element's sites, in the structure's order.", "The formation energy is relative to double hcp La, fcc Au and diamond Si.", "Our list of phases has no other structure of this formula, so none was compared."], "values": {"formation_energy_eV_per_atom": -0.86, "energy_above_hull_meV_per_atom": 71, "cohesive_energy_eV_per_atom": 4.78, "band_gap_eV": 0.0, "states_at_fermi_level_per_eV_per_atom": 0.49, "unenhanced_sommerfeld_coefficient_mJ_per_K2_per_mol_of_atoms": 1.16, "density_g_per_cm3": 8.92, "volume_Å3_per_atom": 24.76, "magnetic_order": "none", "formation_energy_with_spin_orbit_eV_per_atom": -0.885, "band_gap_with_spin_orbit_eV": 0.0, "states_at_fermi_level_with_spin_orbit_per_eV_per_atom": 0.5, "dimensions_of_bonding": 3, "is_polar": false, "nearest_neighbours_Å": {"Au–Si": 2.52, "La–Au": 3.08, "La–Si": 3.21}, "neighbours": {"La1": "5 Au (2 at 3.08, 1 at 3.19 and 2 at 3.30 Å) and 4 Si at 3.22 Å", "La2": "4 Si (2 at 3.21, 1 at 3.31 and 1 at 3.36 Å), 7 Au at 3.23 to 3.46 Å and 4 La (1 at 4.03, 2 at 4.14 and 1 at 4.15 Å)", "Au1": "2 Si at 2.67 Å (109° apart) and 7 La (1 at 3.19, 2 at 3.30 and 4 at 3.46 Å)", "Au2": "2 Si at 2.52 Å (120° apart), 1 Au at 2.79 Å and 6 La at 3.08 to 3.33 Å", "Si": "3 Au (2 at 2.52 and 1 at 2.67 Å) and 6 La at 3.21 to 3.36 Å"}, "lowest_mixture_of_other_formulas": [{"formula": "LaAuSi", "space_group": "P6_3/mmc", "share_of_atoms": 0.75, "formation_energy_eV_per_atom": -0.94, "structure_is_by_analogy": true}, {"formula": "LaAu", "space_group": "Cmcm", "share_of_atoms": 0.25, "formation_energy_eV_per_atom": -0.9, "structure_is_from": "the Materials Project"}], "energy_above_that_mixture_meV_per_atom": 71}, "structure": {"cell": {"a": 4.361, "b": 11.337, "c": 16.025}, "sites": [["La", "4c", 0, 0.0876, 0.25], ["La", "8f", 0, 0.3754, 0.0898], ["Au", "4c", 0, 0.8065, 0.25], ["Au", "8f", 0, 0.0923, 0.0575], ["Si", "8f", 0, 0.3299, 0.6145]], "relaxed_in": "r²SCAN", "before_relaxation": {"source": "a calculated one from the Alexandria database", "space_group": "Cmcm", "cell": {"a": 4.397, "b": 11.282, "c": 15.942}, "sites": [["La", "4c", 0, 0.0954, 0.25], ["La", "8f", 0, 0.3821, 0.0926], ["Au", "4c", 0, 0.8146, 0.25], ["Au", "8f", 0, 0.0987, 0.0546], ["Si", "8f", 0, 0.3232, 0.6133]]}}, "notes_on_the_results": {"notes": ["No lower state came from starting with parallel or opposed spins."]}, "run_times": {"relaxation_and_ground_state": ["The learned potential PET-MAD, first guess at the structure, which DFT may not use (16 atoms): 12 s on 4 vCPUs (Intel Xeon).", "Our DFT code, r²SCAN single point, 2 runs (16 atoms): 32 s (96 k-points, light settings) and 55 s (24 k-points, spin-polarised) on 4 vCPUs (Intel Xeon).", "Our DFT code, r²SCAN single point, 9 runs: from 15 s (16 atoms, 96 k-points, spin-polarised, light settings) to 94 s (32 atoms, 48 k-points, spin-polarised, light settings) on 16 vCPUs (Intel Xeon), summing to 5.9 min.", "Our DFT code, r²SCAN relaxation (16 atoms, 120 k-points, 6 steps): 22 s on 16 vCPUs (Intel Xeon).", "Our DFT code, r²SCAN single point with band energies (16 atoms, 120 k-points, bands at 130 k-points): 49 s on 16 vCPUs (Intel Xeon).", "Our DFT code, r²SCAN single point with density of states (16 atoms, 54 k-points, 432-point k-mesh for the density of states): 24 s on 16 vCPUs (Intel Xeon).", "Our DFT code, r²SCAN+SOC single point with density of states (16 atoms, 54 k-points, 432-point k-mesh for the density of states): 96 s on 16 vCPUs (Intel Xeon).", "Together these used 2.5 vCPU-hours."]}}